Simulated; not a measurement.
{"formula": "Fe0.25Mn0.75Pd", "space_group": "P4/mmm", "property": "random alloy", "of": {"alloy": "Fe1-xMnxPd", "x": 0.75}, "method": {"name": "r²SCAN on a special quasirandom cell of 64 atoms, at 0 K and without the entropy of mixing", "program": "The DFT code, and icet 4.0 for the arrangement", "known_error": "We have no test on such alloys, and in our tests on eight alloys of two metals, the mixing energy missed the measured or fitted one by 17 meV per atom on average, and by 48 in Cu–Au."}, "notes": ["In our tests on metals, r²SCAN made strong magnets' moments 14% too large on average, and gave moments to many that have no magnetic order, which can also shift a mixing energy.", "The distances are means over each shared site's 12 nearest atoms.", "r²SCAN puts the magnetic metals Cr, Fe and Co too low in energy beside many of their compounds, so one that has been made can seem unstable, most of all where that element is among its competing phases. In our tests, the formation energies of CoSb, Co₂P, Zr₂Co, HfCo₂, FeGe, FeSi and Cr₃Si lay about 0.1 to 0.2 eV per atom above measured ones, but those of Pt's alloys with Cr or Fe (CrPt₃, FePt, FePt₃ and Fe₃Pt) lay about as far below."], "values": {"mixing_energy_meV_per_atom": 44.5, "interaction_parameter_eV_per_shared_site": 0.474, "formation_energy_eV_per_atom": -0.393, "net_spin_moment_μB_per_atom": null, "mean_sizes_of_spin_moments_in_atomic_spheres_μB": {"Fe": 3.09, "Mn": 4.11}, "density_g_per_cm3": 9.24, "volume_Å3_per_atom": 14.51, "volume_above_vegards_law_percent": 0.5, "mean_nearest_neighbour_distances_Å": {"Fe–Fe": 2.83, "Fe–Mn": 2.83, "Fe–Pd": 2.69, "Mn–Mn": 2.85, "Mn–Pd": 2.7}}, "structure": {"cell": {"a": 2.84, "c": 3.599}, "sites": [[{"Fe": 0.25, "Mn": 0.75}, "1a", 0, 0, 0], ["Pd", "1d", 0.5, 0.5, 0.5]], "relaxed_in": "r²SCAN", "starting_structure": "one between the relaxed FePd and MnPd, both begun in the structure of FePd, which is a calculated one from the Materials Project"}, "ground_state": {"method": "r²SCAN", "program": "dft", "energy_above_hull_meV_per_atom": 58}, "notes_on_the_results": {"notes": ["Among measured and predicted phases the hull is of Mn7Pd9 (I4/mmm), Fe3Pd (P4/nmm) and Fe, and lies 14 meV per atom below the end members in this structure, from which the mixing energy is taken.", "The mixing energy takes the end members on the cell's own k-points, and would be 44.6 meV per atom with them on their usual meshes. In our tests on small cells of metals, the k-points left errors of up to 4 meV per atom in the mixing energy.", "The cell's spins were started in the antiferromagnetic order that was found for MnPd. Another cell, which was started in FePd's order, gave a mixing energy of 84.0 meV per atom, at x = 0.75. No other start was tried, so a lower state may exist, and a real alloy's spins may be disordered. The mixing energy is taken from each end member's own lowest state, which for FePd is ferromagnetic.", "MnPd has no spin on some or all of the sites of Pd, whose spins were started all parallel, which needn't be their own order.", "The cell's net moment of 0.04 μB per atom doesn't count as a value, since it depends on how this one arrangement shares the atoms between the two directions of spin.", "The structure is the supercell's average, in FePd's symmetry, and the atoms lie up to 0.04 Å from its sites. A learned potential took the relaxation's first steps, and DFT finished it.", "The formation energy is relative to ferromagnetic bcc Fe, antiferromagnetic δ-Mn (lower in r²SCAN than its usual form) and fcc Pd (ferromagnetic in r²SCAN, unlike the real metal; the moments lower that metal by about 10 meV per Pd atom)."]}, "run_times": {"this_property": ["r²SCAN single point, 12 runs: from 6 s (2 atoms, 288 k-points, spin-polarised) to 19 s (8 atoms, 648 k-points, spin-polarised, light settings) on 4 vCPUs (AMD EPYC), summing to 2.2 min.", "r²SCAN single point (8 atoms, 648 k-points, spin-polarised, light settings): 6 s on 16 vCPUs (AMD EPYC).", "r²SCAN relaxation, 2 runs (spin-polarised): 11 s (4 atoms, 726 k-points, 5 steps) and 16 s (2 atoms, 3,042 k-points, 6 steps) on 4 vCPUs (AMD EPYC).", "r²SCAN relaxation, 3 runs (spin-polarised): from 11 s (8 atoms, 392 k-points, 6 steps) to 17 s (4 atoms, 3,888 k-points, 5 steps) on 16 vCPUs, summing to 41 s.", "r²SCAN single point, 2 runs (spin-polarised, light settings): 12 s (2 atoms, 2,592 k-points) and 19 s (4 atoms, 1,296 k-points) on 4 vCPUs (AMD EPYC).", "r²SCAN relaxation, 2 runs (4 atoms, 686 k-points, spin-polarised): 13 s (2 steps) and 46 s (9 steps) on 4 vCPUs (AMD EPYC).", "r²SCAN single point with band energies (2 atoms, 7,514 k-points, bands at 603 k-points, spin-polarised): 16 s on 4 vCPUs (AMD EPYC).", "The learned potential PET-OMat, first guess at the structure, which DFT may not use (2 atoms): 13 s on 4 vCPUs (Intel Xeon).", "r²SCAN single point, 26 runs (spin-polarised): from 4 s (2 atoms, 288 k-points) to 2.4 min (4 atoms, 1,920 k-points) on 4 vCPUs, summing to 9.7 min.", "r²SCAN single point, 3 runs (spin-polarised): from 72 s (2 atoms, 3,840 k-points) to 24 min (64 atoms, 120 k-points) on 16 vCPUs, summing to 37 min.", "r²SCAN relaxation, 7 runs (spin-polarised): from 6 s (2 atoms, 1,134 k-points, 6 steps) to 24 s (4 atoms, 576 k-points, 7 steps) on 4 vCPUs, summing to 1.8 min.", "r²SCAN relaxation, 8 runs (spin-polarised): from 9 s (4 atoms, 640 k-points, 6 steps) to 21 min (64 atoms, 48 k-points, 3 steps) on 16 vCPUs, summing to 33 min.", "r²SCAN single point with band energies (4 atoms, 3,528 k-points, bands at 328 k-points, spin-polarised): 11 s on 16 vCPUs (AMD EPYC).", "The learned potential PET-OMat, relaxations of the shaken end members, with the choice of their supercell, 2 runs (64 atoms): 19 to 23 s each on 4 vCPUs (Intel Xeon).", "icet and the learned potential PET-OMat, search for a special quasirandom structure, and its relaxation to start DFT from, 2 runs (64 atoms): 25 to 34 s each on 4 vCPUs (Intel Xeon).", "r²SCAN relaxation, unconverged (64 atoms, 48 k-points, spin-polarised, 7 steps): 67 min on 16 vCPUs (AMD EPYC).", "Together these used 38 vCPU-hours.", "Its runs, timed or not, include those on its pure end members."]}}